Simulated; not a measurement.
{"formula": "NaBN2H6", "space_group": "P2_1/c", "property": "quasiparticle band gap", "method": {"name": "G₀W₀ from r²SCAN, without phonons or spin–orbit coupling", "program": "dft", "known_error": "In our tests on 11 crystals to which it gave over 7 eV, G₀W₀ from r²SCAN missed the measured band gap by 0.45 eV on average and by up to 0.9, and was too wide in all five oxides and too narrow in three of four fluorides."}, "notes": ["Excitons absorb light below this gap: by some tens of meV in a covalent semiconductor, by up to several tenths of an eV in an oxide, and by 1 to 4 eV where molecular ions or separate groups, such as NO₂⁻ or VO₄³⁻, hold them.", "The DFT code gives the quasiparticle levels, and our own scripts extrapolate them in plane waves and k-points and interpolate them onto a denser mesh of k-points.", "Coordinates of k are in the reciprocal axes of the conventional cell."], "caution": "Some of these results are doubtful; see the notes after them.", "structure": {"cell": {"a": 5.032, "b": 7.804, "c": 10.152, "beta": 116.59}, "sites": [["Na", "4e", 0.1423, 0.0921, 0.3278], ["B", "4e", 0.1556, 0.737, 0.9589], ["N", "4e", 0.0693, 0.6936, 0.5756], ["N", "4e", 0.3103, 0.6005, 0.692], ["H", "4e", 0.0652, 0.1775, 0.6453], ["H", "4e", 0.0989, 0.1074, 0.9686], ["H", "4e", 0.2671, 0.6498, 0.4117], ["H", "4e", 0.3427, 0.6228, 0.0126], ["H", "4e", 0.4298, 0.6872, 0.7713], ["H", "4e", 0.452, 0.5575, 0.652]], "relaxed_in": "r²SCAN", "starting_structure": "a measured one from the Crystallography Open Database"}, "values": {"band_gap_eV": 7.75, "gap_type": "indirect, but nearly direct", "valence_top_at": "Γ", "conduction_bottom_at": "near k = (0.24, 0, −0.4)", "least_direct_gap_eV": 7.77, "least_direct_gap_at": "near k = (0.25, 0, −0.36)", "numerical_error_eV": 0.07, "quasiparticle_weight_at_valence_top": 0.81, "quasiparticle_weight_at_conduction_bottom": 0.86, "gap_between_the_same_states_in_r²SCAN_eV": 4.88, "gap_between_the_same_states_with_bare_exchange_eV": 13.3}, "ground_state": {"method": "r²SCAN", "program": "dft", "energy_above_hull_meV_per_atom": 218, "band_gap_eV": 4.88, "magnetic_order": "none"}, "notes_on_the_results": {"notes": ["Other k-points, in another valley or along a flat band, lie so near an edge in energy that whether the gap is direct is too close to tell. Taken at face value, the valence band is about as high at a point near k = (0.17, 0.22, −0.17) as at Γ.", "On 16 k-points, with the screening and the empty bands cut off at 100 eV, G₀W₀'s gap is an unconverged 7.32 eV. Extrapolating the mesh, from 6 and 16 points, changes that by 0.00 eV. Extrapolating the basis, by runs with harder PAW files and cutoffs of up to 260 eV on a coarser mesh, and by a remainder that is fitted to higher cutoffs in small cells, changes it by +0.44 eV. An edge lies between the mesh's points, where the correction is interpolated. The numerical error is about ±0.07 eV, mostly from the basis."]}, "run_times": {"this_property": ["G₀W₀@r²SCAN quasiparticle energies with their ground state, 4 runs (40 atoms): from 28 s (2 k-points, 866 bands, 100 eV screening cutoff) to 2.0 min (2 k-points, 1,772 bands, 165 eV screening cutoff) on 4 vCPUs (Intel Xeon), summing to 4.3 min.", "G₀W₀@r²SCAN quasiparticle energies with their ground state, 2 runs (40 atoms): 30 s (16 k-points, 866 bands, 100 eV screening cutoff) and 79 s (2 k-points, 3,450 bands, 260 eV screening cutoff) on 16 vCPUs (Intel Xeon).", "r²SCAN single point with band energies (40 atoms, 36 k-points, bands at 4 k-points): 8 s on 16 vCPUs (Intel Xeon).", "Together these used 48 vCPU-minutes."]}}